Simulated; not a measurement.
{"film": "amorphous Ga–Zn oxide (Ga:Zn = 2:1)", "defect": "two H in an oxygen vacancy", "method": "Plane-wave PAW DFT in VASP 6.6.1, with the potentials In_d, Ga_d_GW, Zn, O and H, at 450 eV, in a periodic amorphous cell of about 72 metal atoms, made self-consistent at the one k-point (¼, ¼, ¼). Each run begins with a rough one in PBEsol, which in a charged cell gives a BRMIX warning, as it starts from neutral atoms. Every run is a single point at a structure that r²SCAN relaxed in our DFT code, in a cell that a learned potential had quenched. A defect's structure is a minimum from a search about one site. It needn't be the lowest there, nor its charge the stable one. The cell has one defect for about 100 O, and a uniform background cancels any charge. Its O are matched to the perfect film's by the least movement, which also names any vacant site, and a distance from the defect is from the nearest of that site and its H. r²SCAN and LAK are meta-GGAs, and HSE06 is a screened hybrid. A shift is a core electron's binding energy, as XPS sees it, less its element's mean in the perfect cell. An initial-state shift has no hole, and is that of the depth of r²SCAN's 1s level, for the metals too. A shift with the hole comes from the cost in total energy of taking an electron from one atom's O 1s, In 3d, Ga 2p or Zn 2p shell and out of the cell, while the valence electrons relax, without spin, and the atoms and the other core electrons are held. That cost less the 1s level's depth is set against its mean over eight O, or two atoms of that metal, drawn at random from the perfect cell, and the difference is added to the initial-state shift. A defect's cell is aligned with the perfect one on the levels of the half of the atoms that lie furthest from the defect. The atoms described are any hydroxyl's O, the nearest metal to any H on metal and, where electrons are trapped, the nearby metal or pair of metals whose spheres gain most s electrons in r²SCAN. Beside an H, those must also match the metals that hold the electrons in our DFT code. If that leaves no O or no metal, the most changed one is added, which is that within 4 Å whose 1s level the defect moves most, up or down. In, Ga and Zn count as bonded to O within 2.65, 2.35 and 2.5 Å, and to H within 2.45, 2.2 and 2.25, and H to O within 1.3.", "film's_making": "The film is modelled by 8 cubic, periodic and stoichiometric cells of 168 atoms, with no surface and no hydrogen of their own. A learned potential cooled each from a melt, at 10 K/ps from 1,900 to 700 K, at no pressure. r²SCAN relaxed the cells to zero pressure, though a cube keeps a shear stress of about 1 GPa, and aged them: it put a vacancy (neutral, and +2) or a proton at each O, or a hydride beside each metal atom, relaxed, undid that and relaxed again, and kept any form that was over 0.04 eV lower with no O–O or metal–metal bond. A wider search can still find lower ones. A sputtered or ALD film isn't made so, and its structure may differ.", "known_errors": "An initial-state shift can have the wrong sign beside a defect: in our first 450 or so defects, r²SCAN's hole added 0.4 to 1.0 eV at a hydroxyl, and took 0.3 to 1.0 eV from a metal with trapped electrons, 0.2 ± 0.1 from a hydride's metal and 0.1 ± 0.2 from an O beside a vacancy. Beside a charged defect that was alone, with no free carriers, the shifts would be roughly 0.2 eV higher for each positive charge and lower for each negative one, which can be 100% of them, and that isn't added. The few drawn atoms leave the zero of the shifts with a hole unsure by about 0.04 eV, or 8% of a shift of 0.5 eV. In five defects' cells, a cutoff of 600 eV or four k-points moved r²SCAN's shifts by at most 0.01 eV, or 2% of their mean size. Between gases, such shifts were within about 5% of those of PySCF with all electrons, though each metal had only two or three gases. No larger cell was tried, and no second code has repeated a film.", "lab_check": "Against hydroxyls' measured O 1s shifts in eight crystalline hydroxides and oxyhydroxides, r²SCAN's were 14% (0.16 eV) off on average, mostly too small, which passes our bar of 25%. LAK's and HSE06's were 12% off. In amorphous InGaZnO₄, ZnGa₂O₄ and ZnAl₂O₄, seven separations of O 1s from a metal's line, less the same in that metal's own oxide, were 92% (0.23 eV) off in r²SCAN, which misses that bar, though the sources themselves scatter by 0.1 to 0.3 eV. The shifts of metal–metal bonds in GaSe and InSe had the right sign and were 33% too small, but are too few for a test. No shift at a vacancy or a hydride was checked.", "series": "XPS shifts: pairs of H in oxygen vacancies in amorphous Ga–Zn oxide (Ga:Zn = 2:1)", "cell": {"name": "cell 5, site 164", "atoms_with_no_defect": "Ga48 Zn24 O96", "side_Å": 12.79, "film's_density_g/cm³": 5.08}, "charge": "+2", "hydrogen_is": "one H on metal and a hydroxyl", "metals_about_the_vacant_site_in_the_perfect_film": "Ga2Zn", "atoms_within_4_Å_of_the_defect_or_described_below,_by_their_numbers_in_this_cell,_xyz_in_Å": "the vacant site: 0.20 -0.07 -0.10; H 167: 0.00 0.00 0.00; H 168: 2.30 1.64 -1.38; O 110: 3.10 1.34 -1.86; Ga 15: -0.50 1.28 -0.80; Zn 70: -1.14 -1.41 0.62; O 85: 0.72 2.61 -0.39; Ga 18: 2.89 1.86 -3.64; O 127: 0.64 -2.35 0.65; O 123: 1.49 3.01 -3.28; Ga 21: 2.12 -1.29 0.97; O 150: 2.48 0.52 0.99; Zn 60: 3.99 -0.46 -1.38; Ga 20: 4.77 2.66 -0.95; O 93: -2.41 -0.73 -1.04; O 125: -2.09 1.91 -0.07; Zn 52: 1.30 2.06 1.45; O 72: 0.06 -1.71 -2.44; O 136: -2.26 -0.12 1.81; O 130: -0.80 1.05 -2.59; O 114: 3.96 2.69 0.87; O 158: 3.93 4.13 -2.02; O 117: 0.33 1.01 2.90; Ga 46: -1.45 -0.70 -2.65; O 112: 5.15 0.87 -0.39; Ga 13: 2.28 4.61 -2.80; Ga 44: -3.26 0.43 0.23; Zn 57: 0.38 -3.27 -1.24; Ga 11: 4.30 0.84 1.40; Ga 43: 0.01 4.30 -0.82; Ga 42: -1.54 1.07 3.04; O 116: 3.33 -1.91 -0.29; Zn 67: -0.45 2.67 -3.51; O 121: 2.40 0.63 -4.87; O 163: 1.48 5.36 -1.26; O 159: 4.86 -0.57 -3.15; O 157: -2.58 -2.71 0.90; O 95: 4.17 2.79 -4.55; O 79: 5.99 2.10 -2.48; O 144: 2.57 -1.33 2.83", "about_this_form": ["The film doesn't go back once this defect is undone, so its changes include a lasting rearrangement."], "atoms": [{"line": "O 1s of atom 110", "is": "a hydroxyl's O", "neighbours_(and_how_many_O_each_metal_has)": "Ga at 1.87 Å (4 O), Zn at 2.06 Å (4 O), Ga at 2.32 Å (6 O); H at 0.979 Å", "from_the_defect_Å": 0.98, "in_the_perfect_film": "Ga at 1.81 Å (4 O), Ga at 1.93 Å (5 O), Zn at 1.93 Å (4 O)", "moved_from_there_Å": 0.26, "initial-state_shift_in_r²SCAN_eV": 1.17, "of_which_the_change_from_the_perfect_film_eV": 1.53, "shift_with_the_hole_eV": {"r²SCAN": 1.72, "LAK": 1.82, "HSE06": 1.74}}, {"line": "Ga 2p of atom 15", "is": "the nearest metal to an H on metal", "neighbours": "O at 1.83, 1.85 and 1.86 Å; H at 1.59 Å; nearest metal Ga at 2.87 Å", "from_the_defect_Å": 1.59, "in_the_perfect_film": "O at 1.81, 1.82, 1.83 and 1.87 Å; nearest metal Zn at 2.93 Å", "moved_from_there_Å": 0.19, "initial-state_shift_in_r²SCAN_eV": 0.1, "of_which_the_change_from_the_perfect_film_eV": 0.29, "shift_with_the_hole_eV": {"r²SCAN": -0.08, "LAK": -0.06, "HSE06": -0.1}}], "other_atoms_within_4_Å": {"columns": "the atom (and its neighbours), its distance from the defect in Å, its initial-state shift in r²SCAN, and the change in that from the perfect film, in eV", "rows": ["Zn 70 (4 O and 1 H, was 5 O) 1.92 0.50 0.31", "O 85 (Ga2Zn) 2.10 0.22 0.32", "Ga 18 (4 O) 2.35 0.07 0.42", "O 127 (GaZn3) 2.44 0.44 0.38", "O 123 (Ga2Zn) 2.48 -0.13 0.05", "Ga 21 (4 O) 2.51 0.28 -0.06", "O 150 (Ga2Zn, was Ga3Zn) 2.59 0.02 -0.40", "Zn 60 (4 O) 2.70 0.48 0.23", "Ga 20 (6 O, was 5 O) 2.70 0.26 0.26", "O 93 (Ga2Zn2) 2.72 -0.03 0.00", "O 125 (Ga3) 2.83 0.10 0.00", "Zn 52 (4 O, was 5 O) 2.83 0.31 0.43", "O 72 (Ga2Zn) 2.87 -0.37 -0.03", "O 136 (Ga3Zn) 2.90 0.08 -0.17", "O 130 (Ga2Zn) 2.90 -0.02 -0.05", "O 114 (Ga3, was Ga2Zn) 2.98 -0.16 0.41", "O 158 (Ga3) 3.04 0.42 0.27", "O 117 (Ga2Zn) 3.09 0.48 0.54", "Ga 46 (4 O) 3.10 -0.25 -0.05", "O 112 (Ga3Zn) 3.11 -0.20 -0.12", "Ga 13 (4 O) 3.29 0.53 0.15", "Ga 44 (5 O) 3.29 -0.02 -0.12", "Zn 57 (4 O) 3.40 0.02 -0.05", "Ga 11 (5 O) 3.51 0.03 0.05", "Ga 43 (4 O) 3.55 0.22 0.01", "Ga 42 (4 O) 3.57 0.24 0.03", "O 116 (Ga2Zn) 3.63 0.30 -0.21", "Zn 67 (4 O) 3.64 -0.01 -0.04", "O 121 (Ga2Zn) 3.64 0.24 0.13", "O 163 (Ga3) 3.81 0.87 -0.02", "O 159 (Ga2Zn) 3.82 0.24 0.00", "O 157 (Ga2Zn2) 3.85 -0.67 -0.29", "O 95 (Ga2Zn) 3.86 -0.12 0.15", "O 79 (Ga3) 3.88 0.02 0.01", "O 144 (Ga3, was Ga4) 3.97 0.46 0.82"]}, "initial-state_shifts_in_r²SCAN_of_the_cell's_94_O_other_than_a_hydroxyl's": {"mean_change_from_the_perfect_film_of_the_21_within_4_Å_eV": 0.09, "greatest_eV": {"here": 0.87, "at_the_same_sites_in_the_perfect_film": 0.9}, "number_over_+0.8_eV": {"here": 3, "at_the_same_sites_in_the_perfect_film": 1}}, "rough_addition_to_the_shifts_beside_the_defect_if_it_were_alone,_with_no_background_or_free_carriers,_as_a_point_charge_in_the_film's_calculated_static_permittivity_eV": 0.51, "mean_seconds_for_one_hole_on_16_vCPUs,_with_the_last_two_starting_from_r²SCAN's_orbitals": {"the start in PBEsol": 184, "r²SCAN": 235, "LAK": 267, "HSE06": 2470}, "run_times": ["r²SCAN ground state, with core levels and field gradients, in VASP, 2 runs (168 to 169 atoms): 547 to 681 s each on 16 vCPUs (AMD EPYC).", "single points with a core hole in r²SCAN, then LAK, then HSE06, in VASP, 2 runs (169 atoms): 2,963 to 3,354 s each on 16 vCPUs (AMD EPYC).", "LAK ground state, with core levels and field gradients, in VASP (169 atoms): 863 s on 16 vCPUs (AMD EPYC).", "HSE06 ground state, with core levels and field gradients, in VASP (169 atoms): 2,258 s on 16 vCPUs (AMD EPYC)."]}